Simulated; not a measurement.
{"formula": "MgZnSe2", "space_group": "R3m", "property": "pair of antisites", "of": {"defect": "Mg and Zn on each other's sites", "charge": 0}, "method": {"name": "r²SCAN+rVV10 supercell, relaxed in a fixed cell", "program": "dft", "known_error": "It wasn't checked against measurement; in our tests larger cells changed it by up to 0.52 eV, and may change it by more where the two atoms aren't neighbours or leave their sites."}, "notes": ["Two nearby atoms of unlike elements, from among Mg and Zn, were exchanged in a supercell of 64 atoms that repeats every 11.6 Å, and all atoms were relaxed in the fixed cell.", "Only the neutral defect was calculated, though in a crystal with a gap a charged one may cost less.", "The remaining notes are on the crystal's structure and ground state.", "The gap in r²SCAN+rVV10 is typically 20 to 30% too narrow, by our tests."], "caution": "The crystal's structure or ground state is in some doubt; see the notes after the results.", "values": {"energy_to_exchange_two_nearby_atoms_eV": -0.09}, "structure": {"cell": {"a": 4.084, "c": 20.106}, "sites": [["Mg", "3a", 0, 0, 0], ["Zn", "3a", 0, 0, 0.5001], ["Se", "3a", 0, 0, 0.1279], ["Se", "3a", 0, 0, 0.6216]], "relaxed_in": "r²SCAN+rVV10", "starting_structure": "a calculated one from the Alexandria database"}, "ground_state": {"method": "r²SCAN+rVV10", "program": "dft", "energy_above_hull_meV_per_atom": 32, "magnetic_order": "none"}, "notes_on_the_results": {"notes": ["The pair is Mg–Zn (4.10 Å), whose exchange takes −0.09 eV. Since that is below zero, the crystal is lower with some atoms exchanged than in this order.", "The mean distance to the atoms that were nearest to each site goes from 2.54 to 2.45 Å with Zn on Mg's site (4 Se) and from 2.47 to 2.57 Å with Mg on Zn's site (4 Se).", "The crystal's gap in r²SCAN+rVV10 is 2.23 eV, and the swap leaves no level deep in it, and no free electrons or holes.", "A learned potential (PET-OMat) gave DFT its first guess, and found no other low minimum by pushing the atoms around this pair, leaving aside any in which it goes back.", "The remaining notes are on the crystal's structure and ground state.", "Another structure of this formula, one from Alexandria in space group Pna2_1, lies 8 meV per atom below the crystal."]}, "run_times": {"this_property": ["The learned potential PET-OMat, relaxations of a supercell with an antisite pair (64 atoms, 1 defect position): 20 s on 16 vCPUs (AMD EPYC).", "r²SCAN+rVV10 relaxation in a fixed cell, 2 runs (64 atoms, 4 k-points, 4 steps): 21 to 34 s each on 16 vCPUs (AMD EPYC).", "r²SCAN+rVV10 single point, 3 runs (64 atoms): from 34 s (4 k-points, spin-polarised) to 69 s (3×3×3 k-mesh) on 16 vCPUs (AMD EPYC), summing to 2.5 min.", "r²SCAN+rVV10 single point, 2 runs (4 atoms): 5 s (64 k-points) and 8 s (432 k-points) on 4 vCPUs (AMD EPYC).", "Together these used 60 vCPU-minutes.", "Its runs, timed or not, include those on the perfect crystal."]}}